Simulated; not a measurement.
{"formula": "ScZr2Fe", "space_group": "Imm2", "property": "plasma frequency and Fermi velocity", "method": {"name": "r²SCAN", "program": "The DFT code and BoltzTraP2 26.3.1", "known_error": "In our tests on 28 metals, its plasma frequencies missed the measured ones by 13% in the median and were mostly too high, most of all in the magnets Fe and FeSn, at 1.7 and 2.6 times the measured."}, "notes": ["BoltzTraP2 interpolated the bands from 572 irreducible k-points. The sums over the Fermi surface are at 300 K, without spin–orbit coupling. The plasma frequency is Drude's, unscreened. All electrons are taken to have one mean free path λ, which isn't calculated. Correlations that make electrons heavier are left out.", "These are the figures of the magnetic order that is given, and can change much with that order.", "The remaining notes are on the crystal's structure and ground state.", "r²SCAN puts the magnetic metals Cr, Fe and Co too low in energy beside many of their compounds, so one that has been made can seem unstable, most of all where that element is among its competing phases.", "r²SCAN can give a metal moments that are too large, or that the real one lacks, and can choose the wrong order."], "values": {"plasma_frequency_eV": 3.32, "rms_fermi_velocity_1e5_m_per_s": 3.51, "resistivity_times_mean_free_path_1e-16_ohm_m2": 17.0, "lowest_plasma_frequency_eV": 2.49, "highest_plasma_frequency_eV": 3.9, "resistivity_times_mean_free_path_along_best_axis_1e-16_ohm_m2": 13.7, "resistivity_times_mean_free_path_along_worst_axis_1e-16_ohm_m2": 27.6}, "structure": {"cell": {"a": 3.318, "b": 4.824, "c": 9.915}, "sites": [["Sc", "2a", 0, 0, 0], ["Zr", "2a", 0, 0, 0.4127], ["Zr", "2b", 0, 0.5, 0.2075], ["Fe", "2b", 0, 0.5, 0.7123]], "relaxed_in": "r²SCAN", "starting_structure": "a calculated one from the Alexandria database"}, "ground_state": {"method": "r²SCAN", "program": "dft", "energy_above_hull_meV_per_atom": 119, "magnetic_order": "antiferromagnetic"}, "notes_on_the_results": {"notes": ["The plasma frequency is 3.90 eV along a, 3.41 along b and 2.49 along c, with a root mean square of 3.32. On their own k-mesh, these sums have 0.68 states per eV and atom at the Fermi level.", "The resistivity times λ is 13.7 × 10⁻¹⁶ Ω m² along a, 14.8 along b and 27.6 along c, with a harmonic mean of 17.0."]}, "run_times": {"this_property": ["r²SCAN single point with band energies, 5 runs (8 atoms, 576 k-points, spin-polarised): from 30 s (bands at 92 k-points) to 2.4 min (bands at 572 k-points) on 16 vCPUs, summing to 7.0 min.", "BoltzTraP2, band interpolation and Boltzmann transport, 3 runs (8 atoms): from 4 s (14 bands, 92 irreducible k-points) to 7 s (16 bands, 572 irreducible k-points) on 4 vCPUs (AMD EPYC), summing to 16 s.", "Together these used 1.9 vCPU-hours."]}}